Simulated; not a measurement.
{"formula": "Sr2CuRuO6", "space_group": "I4/m", "property": "surface energy and work function", "of": {"face": "(0 0 1)", "terminations": ["O, with 2 Sr at 0.25 Å beneath it as cut", "CuRuO4, with O at 1.95 Å beneath it as cut"]}, "method": {"name": "r²SCAN on a slab", "program": "dft", "known_error": "In our r²SCAN tests on four faces of Fe and Ni, work functions were 0.25 to 1.0 eV too low, and Fe's mean surface energy matched measurement; other magnets' are untested."}, "notes": ["The slab was started in the crystal's magnetic order, and no other was tried at the face.", "The surface stress is rough: in our test on one face of a metal, it went from 0.8 to 1.9 N/m with the mesh and the thickness.", "The moments are sizes, for each element's outermost atoms, however deep those lie. Each is within a sphere whose radius is about 0.4 of its atom's shortest bond, so a change in that bond at the face changes the value by that alone.", "The cut breaks 14.6 Sr–O (2.61 Å), 3.6 Cu–O (2.45 Å) and 3.6 Ru–O (1.95 Å) bonds per nm², for the two new faces together.", "The slab's two sides differ, so its energy and stress are their means, and any pair of numbers is in the order of the terminations.", "The slab is bare and stoichiometric. A learned potential (PET-OMat) chose its cut and starting positions, from which r²SCAN relaxed it, with its middle held. A reconstruction may have been missed, and no other thickness was tried.", "The remaining notes are on the crystal's structure and ground state.", "r²SCAN binds monovalent Cu in oxides too weakly against divalent Cu and the metal, by about 0.1 eV for each Cu atom in our test against measurement. So it makes Cu₂O unstable against CuO and Cu, though the real one is stable.", "Without a U, r²SCAN can turn an insulating oxide or halide with moments into a metal.", "r²SCAN can give a metal moments that are too large, or that the real one lacks, and can choose the wrong order."], "caution": "The crystal's structure or ground state is in some doubt; see the notes after the results.", "values": {"mean_surface_energy_J_per_m2": 1.02, "work_function_eV": [3.36, 5.71], "mean_tensile_surface_stress_averaged_over_directions_N_per_m": 0.3, "outer_atoms_move_out_from_slab_middle_A": [{"O": -0.17}, {"O": {"least": -0.28, "greatest": 0.51}, "Cu": 0.16, "Ru": -0.05}], "moment_within_spheres_of_topmost_atoms_μB": [{"Ru": 1.29}, {"Ru": 0.25}], "their_moment_within_spheres_in_the_crystal_μB": [{"Ru": 1.33}, {"Ru": 1.33}]}, "structure": {"cell": {"a": 5.236, "c": 8.798}, "sites": [["Sr", "4d", 0, 0.5, 0.25], ["Cu", "2a", 0, 0, 0], ["Ru", "2b", 0, 0, 0.5], ["O", "4e", 0, 0, 0.2787], ["O", "8h", 0.1843, 0.3063, 0]], "relaxed_in": "r²SCAN", "starting_structure": "a calculated one from the Alexandria database", "slab": {"atoms": 60, "thickness_A": 13.2, "surface_cell": {"a": 7.41, "b": 7.4, "gamma": 90.0}}}, "ground_state": {"method": "r²SCAN", "program": "dft", "energy_above_hull_meV_per_atom": 38, "magnetic_order": "antiferromagnetic"}, "notes_on_the_results": {"notes": ["The remaining notes are on the crystal's structure and ground state.", "The ground state leaves out spin–orbit coupling, which is strong on Ru, and can change or remove the moments, and with them the order and any gap."]}, "run_times": {"this_property": ["The learned potential PET-OMat, first guess at the structure, which DFT may not use (20 atoms): 11 s on 4 vCPUs (Intel Xeon).", "The learned potential PET-OMat, screening and relaxations of candidate slabs, 5 runs: from 1.9 min (at most 96 atoms, 1 face) to 7.6 min (at most 153 atoms, 6 faces) on 16 vCPUs (AMD EPYC), summing to 19 min.", "r²SCAN relaxation in a fixed cell, 4 runs (spin-polarised, cell with vacuum): from 5.3 min (60 atoms, 28 k-points, 12 steps) to 13 min (60 atoms, 28 k-points, 11 steps) on 16 vCPUs, summing to 36 min.", "r²SCAN single point, 7 runs (spin-polarised): from 63 s (20 atoms, 960 k-points) to 13 min (80 atoms, 50 k-points, cell with vacuum) on 16 vCPUs, summing to 40 min.", "Together these used 26 vCPU-hours.", "These runs were for 4 cuts of its faces together."]}}